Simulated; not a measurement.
{"material": "amorphous Y₁O₀.₉₁N₀.₃₉ on InP", "family": "amorphous insulators on silicon, germanium and other cubic channels", "design": {"channel": "InP", "host": "Y", "guest": null, "share": 0.4, "nitrogen": 0.3}, "what": "one periodic stack of partly crystallised Y₁O₀.₉₁N₀.₃₉ and InP(001), with two interfaces", "formula": "In48Y61N27O63P40", "method": "A stack is periodic, with two abrupt interfaces on InP(001), and has no native oxide, interlayer, hydrogen or fixed charge. Both of the channel's faces end in In. The insulator has just enough extra anions to take the electrons of the faces' cut bonds. The insulator was melted and quenched between the faces by the learned potential PET-MAD, with every mass set to 25 u, under restraints that keep the channel whole, its back bonds free of anions, the anions apart and the film unpolarised. Then r²SCAN relaxed it for up to about eight steps at one k-point, with the channel's inner planes held, and lined up the two sides by the potentials at their atoms. The insulator's edges are medians over 6 cells of the glass alone, which PET-MAD quenched and r²SCAN relaxed. They are from PBE0 with 1/ε∞ of exact exchange, in one snapshot of PET-MAD's zero-point and 300 K vibrations. The channel's edges are HSE06's at r²SCAN's lattice, with the valence edge raised as spin–orbit coupling raises r²SCAN's. The code is our DFT code, but for the channel's lattice and spin–orbit shift and the glass's ε∞, which are VASP's.", "check_against_measurements": {"summary": "This method failed its check, against internal photoemission from one group on 12 channels and photoemission from seven groups on silicon. Between channels, a change in the insulator's conduction edge over the channel's valence edge was 0.68 eV off (root mean square), where 0.5 was allowed and predicting no change gives 0.70. A change of insulator was 0.69 eV off for electrons, against 0.64, and 0.87 for holes, against 0.92. Without silica, both were about twice as far off as predicting no change. Against internal photoemission, the conduction edges of insulators other than silica lay 0.5 eV too low on silicon, on average, and 0.5 eV too high on germanium. Barriers for holes were 0.7 eV too high on average, and Al₂O₃'s and HfO₂'s on silicon 0.9 to 2.3 eV too high. Nine of the alloy channels weren't compared, SiGe among them. The channel's gap, which the barrier for electrons subtracts, is unchecked, as are the density, the permittivity and the bonds.", "properties": {}}, "caveats": ["The potential feels no long-range field, and it sets where the ions near the interface end up, and so the interface's dipole. Melting eight pairs again in r²SCAN moved their mean barriers by up to 0.7 eV, and the standard errors leave that out.", "A stack has a gap if r²SCAN gives it over 0.3 eV at its one k-point. The others are averaged in, and the mean is unsound if they are the majority.", "By our own rule, a cell is partly crystallised if its cations' strongest Bragg peak is over half a perfect crystal's. Glassy ones have 0.15 to 0.4 of it, and some lie between.", "The hybrid's gaps of these glasses can miss those of real films by about 2 eV either way. Silica's is 9.9 eV against a measured 8.9 (Afanas'ev and Stesmans, 2000)."], "caution": "Some of these results are doubtful; see the notes after them.", "this_stack": {"electron_barrier_ev": 1.747, "hole_barrier_ev": 0.364, "r2scan_gap_at_one_k_point_ev": 0.87}, "mean_of_all_stacks": {"electron_barrier_ev": 1.646, "hole_barrier_ev": 0.465, "percent_with_a_gap": 80.0}, "partly_crystallised": true, "strongest_bragg_peak_of_the_cations": 0.663, "mean_atom_of_the_channel_faces": {"bonds_to_insulator_anions": 2.0, "bonds_to_insulator_cations": 0.0, "bonds_along_the_face": 0.125, "share_with_under_four_bonds": 0.062}, "largest_force_left_ev_angstrom": 0.045, "quench_ps": 13.8, "structure_from_learned_potential": {"lattice_angstrom": [[11.81, 0.0, 0.0], [0.0, 11.81, 0.0], [0.0, 0.0, 33.666]], "sites_fractional": [["In", 0.9868, 0.9819, 0.4409], ["In", 0.2284, 0.2273, 0.4456], ["In", 0.033, 0.519, 0.4375], ["In", 0.2422, 0.75, 0.4325], ["In", 0.5146, 0.9964, 0.4447], ["In", 0.7392, 0.2357, 0.4357], ["In", 0.523, 0.5539, 0.4453], ["In", 0.7596, 0.7519, 0.4435], ["P", 0.1308, 0.3672, 0.3964], ["P", 0.3766, 0.122, 0.4026], ["P", 0.1201, 0.8811, 0.3927], ["P", 0.3801, 0.6252, 0.3947], ["P", 0.6173, 0.3832, 0.4015], ["P", 0.8794, 0.1229, 0.3952], ["P", 0.6283, 0.87, 0.3966], ["P", 0.8769, 0.6183, 0.3976], ["In", 0.0008, 0.2504, 0.3508], ["In", 0.2534, 0.0043, 0.3518], ["In", 0.9965, 0.7471, 0.3511], ["In", 0.2518, 0.4973, 0.3511], ["In", 0.4983, 0.2511, 0.3539], ["In", 0.7488, 0.9982, 0.3516], ["In", 0.5034, 0.7526, 0.3506], ["In", 0.7481, 0.4976, 0.3524], ["P", 0.125, 0.125, 0.3069], ["P", 0.375, 0.375, 0.3069], ["P", 0.125, 0.625, 0.3069], ["P", 0.375, 0.875, 0.3069], ["P", 0.625, 0.125, 0.3069], ["P", 0.875, 0.375, 0.3069], ["P", 0.625, 0.625, 0.3069], ["P", 0.875, 0.875, 0.3069], ["In", 0.0, 0.0, 0.2631], ["In", 0.25, 0.25, 0.2631], ["In", 0.0, 0.5, 0.2631], ["In", 0.25, 0.75, 0.2631], ["In", 0.5, 0.0, 0.2631], ["In", 0.75, 0.25, 0.2631], ["In", 0.5, 0.5, 0.2631], ["In", 0.75, 0.75, 0.2631], ["P", 0.125, 0.375, 0.2192], ["P", 0.375, 0.125, 0.2192], ["P", 0.125, 0.875, 0.2192], ["P", 0.375, 0.625, 0.2192], ["P", 0.625, 0.375, 0.2192], ["P", 0.875, 0.125, 0.2192], ["P", 0.625, 0.875, 0.2192], ["P", 0.875, 0.625, 0.2192], ["In", 0.0, 0.25, 0.1754], ["In", 0.25, 0.0, 0.1754], ["In", 0.0, 0.75, 0.1754], ["In", 0.25, 0.5, 0.1754], ["In", 0.5, 0.25, 0.1754], ["In", 0.75, 0.0, 0.1754], ["In", 0.5, 0.75, 0.1754], ["In", 0.75, 0.5, 0.1754], ["P", 0.125, 0.125, 0.1315], ["P", 0.375, 0.375, 0.1315], ["P", 0.125, 0.625, 0.1315], ["P", 0.375, 0.875, 0.1315], ["P", 0.625, 0.125, 0.1315], ["P", 0.875, 0.375, 0.1315], ["P", 0.625, 0.625, 0.1315], ["P", 0.875, 0.875, 0.1315], ["In", 0.9981, 0.0004, 0.0875], ["In", 0.253, 0.2534, 0.0879], ["In", 0.9864, 0.5129, 0.0879], ["In", 0.2509, 0.751, 0.0872], ["In", 0.5023, 0.998, 0.0868], ["In", 0.7439, 0.255, 0.0881], ["In", 0.4958, 0.4989, 0.0869], ["In", 0.7512, 0.7496, 0.0867], ["P", 0.1204, 0.3917, 0.0469], ["P", 0.3883, 0.1361, 0.0431], ["P", 0.1315, 0.8811, 0.0424], ["P", 0.3693, 0.6223, 0.0414], ["P", 0.6221, 0.3765, 0.0416], ["P", 0.8589, 0.1211, 0.0448], ["P", 0.6248, 0.869, 0.0411], ["P", 0.8648, 0.6259, 0.0371], ["In", 0.0104, 0.2378, 0.0153], ["In", 0.2375, 0.0366, 0.0033], ["In", 0.992, 0.7675, 0.9986], ["In", 0.2159, 0.5269, 0.9986], ["In", 0.5188, 0.2472, 0.9923], ["In", 0.7582, 0.9804, 0.9945], ["In", 0.5229, 0.7184, 0.9982], ["In", 0.7119, 0.5137, 0.9916], ["N", 0.7083, 0.3124, 0.8714], ["O", 0.6877, 0.0196, 0.6855], ["Y", 0.2784, 0.2491, 0.6983], ["Y", 0.2515, 0.7601, 0.6797], ["Y", 0.9976, 0.4927, 0.5631], ["O", 0.6091, 0.5527, 0.6175], ["N", 0.9122, 0.0825, 0.6303], ["Y", 0.7368, 0.777, 0.6944], ["O", 0.9026, 0.3465, 0.6676], ["Y", 0.4967, 0.0326, 0.5563], ["Y", 0.9237, 0.0028, 0.7822], ["O", 0.1978, 0.1633, 0.754], ["Y", 0.2861, 0.2541, 0.5547], ["O", 0.1722, 0.1251, 0.6595], ["Y", 0.2929, 0.7042, 0.8413], ["N", 0.9029, 0.9009, 0.9666], ["N", 0.4011, 0.4045, 0.6699], ["O", 0.4637, 0.4434, 0.8641], ["O", 0.3056, 0.8815, 0.8219], ["Y", 0.0291, 0.5021, 0.8111], ["O", 0.5727, 0.9273, 0.5027], ["Y", 0.2571, 0.0109, 0.8743], ["Y", 0.5162, 0.2655, 0.8669], ["Y", 0.0005, 0.9896, 0.5729], ["N", 0.1496, 0.3692, 0.6758], ["O", 0.8991, 0.6282, 0.9249], ["Y", 0.0325, 0.9957, 0.6814], ["N", 0.3034, 0.0387, 0.9441], ["Y", 0.2221, 0.7633, 0.5807], ["N", 0.7478, 0.7921, 0.628], ["N", 0.3679, 0.8771, 0.5574], ["N", 0.466, 0.9601, 0.7529], ["N", 0.9656, 0.4375, 0.8735], ["Y", 0.0303, 0.0323, 0.9343], ["O", 0.5716, 0.7072, 0.56], ["O", 0.8145, 0.2852, 0.4902], ["O", 0.1525, 0.1123, 0.5679], ["Y", 0.9519, 0.7394, 0.6343], ["O", 0.3938, 0.6135, 0.7978], ["N", 0.1176, 0.1555, 0.9784], ["O", 0.3525, 0.6585, 0.6234], ["Y", 0.0476, 0.2568, 0.6291], ["O", 0.8589, 0.8468, 0.8648], ["Y", 0.9994, 0.2431, 0.5082], ["Y", 0.2555, 0.7984, 0.9418], ["O", 0.8889, 0.4038, 0.7733], ["N", 0.1161, 0.6443, 0.8508], ["Y", 0.7649, 0.2502, 0.5646], ["O", 0.1106, 0.6339, 0.6562], ["O", 0.1558, 0.3704, 0.5886], ["Y", 0.4931, 0.5752, 0.6722], ["O", 0.0914, 0.9803, 0.8139], ["O", 0.7842, 0.3978, 0.9522], ["Y", 0.5621, 0.554, 0.8195], ["N", 0.4572, 0.2883, 0.9349], ["O", 0.9907, 0.4359, 0.4942], ["Y", 0.2539, 0.4779, 0.6311], ["Y", 0.0205, 0.4984, 0.6929], ["Y", 0.5358, 0.3308, 0.7282], ["O", 0.2118, 0.3266, 0.4981], ["O", 0.9045, 0.0922, 0.5288], ["N", 0.3626, 0.6516, 0.7149], ["O", 0.6359, 0.4625, 0.6976], ["O", 0.2432, 0.45, 0.9424], ["Y", 0.2335, 0.9717, 0.7685], ["Y", 0.2601, 0.0239, 0.6157], ["O", 0.4455, 0.9327, 0.8877], ["O", 0.682, 0.6347, 0.8656], ["Y", 0.0112, 0.2558, 0.7577], ["O", 0.413, 0.578, 0.5043], ["N", 0.1475, 0.8711, 0.723], ["Y", 0.7545, 0.5188, 0.7443], ["O", 0.9231, 0.8426, 0.6887], ["Y", 0.6387, 0.057, 0.7519], ["Y", 0.7541, 0.0055, 0.5032], ["Y", 0.4951, 0.2837, 0.6303], ["N", 0.5479, 0.779, 0.685], ["Y", 0.0349, 0.8238, 0.8476], ["Y", 0.7417, 0.2751, 0.8057], ["Y", 0.5387, 0.7626, 0.896], ["O", 0.1202, 0.8743, 0.5341], ["O", 0.6846, 0.0785, 0.5607], ["N", 0.6603, 0.6663, 0.7681], ["Y", 0.004, 0.7433, 0.5119], ["O", 0.9319, 0.7975, 0.7891], ["N", 0.3718, 0.1454, 0.8437], ["Y", 0.9948, 0.2515, 0.8637], ["Y", 0.7916, 0.4909, 0.8943], ["Y", 0.8084, 0.1835, 0.6824], ["Y", 0.4914, 0.9792, 0.6825], ["Y", 0.5308, 0.5156, 0.5587], ["Y", 0.0132, 0.74, 0.7367], ["O", 0.1131, 0.8805, 0.6216], ["Y", 0.5049, 0.7886, 0.6163], ["O", 0.9116, 0.1796, 0.809], ["O", 0.6952, 0.2299, 0.736], ["N", 0.138, 0.6165, 0.5534], ["O", 0.6525, 0.1037, 0.4612], ["O", 0.6416, 0.1109, 0.9677], ["Y", 0.2754, 0.2544, 0.8032], ["O", 0.1092, 0.3307, 0.8117], ["N", 0.8757, 0.8688, 0.4741], ["Y", 0.2291, 0.5264, 0.5059], ["N", 0.0981, 0.5657, 0.7508], ["O", 0.348, 0.8995, 0.6517], ["O", 0.3636, 0.6768, 0.9012], ["O", 0.6874, 0.4235, 0.5441], ["N", 0.58, 0.5943, 0.9567], ["Y", 0.471, 0.7724, 0.5103], ["O", 0.1327, 0.6673, 0.969], ["O", 0.9389, 0.3097, 0.5688], ["N", 0.1339, 0.6435, 0.4656], ["Y", 0.7865, 0.4802, 0.4934], ["O", 0.6219, 0.4124, 0.7841], ["Y", 0.4839, 0.984, 0.824], ["Y", 0.8126, 0.7904, 0.9214], ["N", 0.657, 0.6281, 0.4758], ["O", 0.3484, 0.8629, 0.4668], ["O", 0.9091, 0.8187, 0.5691], ["N", 0.8535, 0.6078, 0.695], ["Y", 0.2857, 0.5258, 0.7497], ["O", 0.8808, 0.572, 0.6069], ["O", 0.3918, 0.1513, 0.5998], ["O", 0.5504, 0.9669, 0.6162], ["O", 0.6876, 0.287, 0.6254], ["Y", 0.4285, 0.4875, 0.925], ["O", 0.4073, 0.3891, 0.5796], ["Y", 0.0666, 0.5626, 0.9087], ["Y", 0.7619, 0.4714, 0.6458], ["O", 0.5571, 0.8077, 0.8314], ["Y", 0.2507, 0.9791, 0.5071], ["O", 0.3623, 0.3467, 0.7561], ["N", 0.1309, 0.886, 0.903], ["O", 0.8756, 0.6099, 0.5265], ["O", 0.6464, 0.8673, 0.9325], ["Y", 0.7581, 0.6897, 0.573], ["Y", 0.7525, 0.2315, 0.9289], ["Y", 0.4882, 0.7583, 0.7517], ["N", 0.9395, 0.1069, 0.7262], ["O", 0.3679, 0.1174, 0.5171], ["O", 0.143, 0.1642, 0.8905], ["O", 0.4675, 0.179, 0.6891], ["Y", 0.4896, 0.9925, 0.9455], ["O", 0.9061, 0.1517, 0.9119], ["O", 0.7477, 0.9419, 0.7804], ["Y", 0.7374, 0.9787, 0.6216], ["Y", 0.2554, 0.2295, 0.9367], ["Y", 0.7417, 0.7824, 0.8142], ["O", 0.425, 0.8294, 0.9651], ["O", 0.1104, 0.1035, 0.471], ["O", 0.606, 0.1401, 0.8118]]}, "structure_after_r2scan": {"lattice_angstrom": [[11.81, 0.0, 0.0], [0.0, 11.81, 0.0], [0.0, 0.0, 33.666]], "sites_fractional": [["In", 0.9865, 0.9843, 0.4415], ["In", 0.2312, 0.2254, 0.4444], ["In", 0.0362, 0.5196, 0.4375], ["In", 0.2432, 0.7519, 0.4327], ["In", 0.5082, 0.9958, 0.4459], ["In", 0.7355, 0.235, 0.4356], ["In", 0.5229, 0.5569, 0.4452], ["In", 0.7606, 0.7517, 0.4424], ["P", 0.1313, 0.3667, 0.3959], ["P", 0.3777, 0.1216, 0.4014], ["P", 0.1194, 0.8825, 0.3928], ["P", 0.3796, 0.6265, 0.3942], ["P", 0.6154, 0.3843, 0.4012], ["P", 0.8783, 0.1235, 0.3951], ["P", 0.6261, 0.8714, 0.3969], ["P", 0.8794, 0.6182, 0.3969], ["In", 0.0005, 0.2503, 0.351], ["In", 0.2537, 0.0044, 0.3521], ["In", 0.9978, 0.7479, 0.3514], ["In", 0.2518, 0.4969, 0.3515], ["In", 0.4987, 0.2513, 0.3541], ["In", 0.7481, 0.9978, 0.3522], ["In", 0.5038, 0.7534, 0.3508], ["In", 0.7483, 0.4974, 0.353], ["P", 0.125, 0.125, 0.3069], ["P", 0.375, 0.375, 0.3069], ["P", 0.125, 0.625, 0.3069], ["P", 0.375, 0.875, 0.3069], ["P", 0.625, 0.125, 0.3069], ["P", 0.875, 0.375, 0.3069], ["P", 0.625, 0.625, 0.3069], ["P", 0.875, 0.875, 0.3069], ["In", 0.0, 0.0, 0.2631], ["In", 0.25, 0.25, 0.2631], ["In", 0.0, 0.5, 0.2631], ["In", 0.25, 0.75, 0.2631], ["In", 0.5, 0.0, 0.2631], ["In", 0.75, 0.25, 0.2631], ["In", 0.5, 0.5, 0.2631], ["In", 0.75, 0.75, 0.2631], ["P", 0.125, 0.375, 0.2192], ["P", 0.375, 0.125, 0.2192], ["P", 0.125, 0.875, 0.2192], ["P", 0.375, 0.625, 0.2192], ["P", 0.625, 0.375, 0.2192], ["P", 0.875, 0.125, 0.2192], ["P", 0.625, 0.875, 0.2192], ["P", 0.875, 0.625, 0.2192], ["In", 0.0, 0.25, 0.1754], ["In", 0.25, 0.0, 0.1754], ["In", 0.0, 0.75, 0.1754], ["In", 0.25, 0.5, 0.1754], ["In", 0.5, 0.25, 0.1754], ["In", 0.75, 0.0, 0.1754], ["In", 0.5, 0.75, 0.1754], ["In", 0.75, 0.5, 0.1754], ["P", 0.125, 0.125, 0.1315], ["P", 0.375, 0.375, 0.1315], ["P", 0.125, 0.625, 0.1315], ["P", 0.375, 0.875, 0.1315], ["P", 0.625, 0.125, 0.1315], ["P", 0.875, 0.375, 0.1315], ["P", 0.625, 0.625, 0.1315], ["P", 0.875, 0.875, 0.1315], ["In", 0.9992, 0.9989, 0.0864], ["In", 0.2533, 0.2533, 0.0873], ["In", 0.9874, 0.5117, 0.0873], ["In", 0.2508, 0.7509, 0.0863], ["In", 0.5026, 0.9976, 0.0862], ["In", 0.7453, 0.2535, 0.0873], ["In", 0.497, 0.4971, 0.0861], ["In", 0.7524, 0.7484, 0.0858], ["P", 0.1208, 0.39, 0.0461], ["P", 0.3882, 0.1366, 0.0427], ["P", 0.131, 0.88, 0.0407], ["P", 0.3694, 0.6198, 0.0411], ["P", 0.6225, 0.3744, 0.0408], ["P", 0.8584, 0.1181, 0.0436], ["P", 0.6251, 0.8679, 0.0407], ["P", 0.8657, 0.6244, 0.0361], ["In", 0.0109, 0.2351, 0.0139], ["In", 0.2392, 0.0368, 0.0014], ["In", 0.9918, 0.7657, 0.9963], ["In", 0.2164, 0.5252, 0.9974], ["In", 0.5189, 0.2446, 0.9906], ["In", 0.757, 0.9765, 0.9926], ["In", 0.5224, 0.7173, 0.9973], ["In", 0.7118, 0.5125, 0.9903], ["N", 0.7075, 0.3107, 0.8703], ["O", 0.6873, 0.0189, 0.6834], ["Y", 0.2769, 0.2536, 0.6958], ["Y", 0.253, 0.7577, 0.6791], ["Y", 0.9982, 0.4918, 0.5619], ["O", 0.6103, 0.5552, 0.6164], ["N", 0.9132, 0.0824, 0.628], ["Y", 0.7377, 0.7775, 0.6934], ["O", 0.9028, 0.3454, 0.6663], ["Y", 0.4978, 0.0314, 0.555], ["Y", 0.9242, 0.9974, 0.7787], ["O", 0.1968, 0.1633, 0.7526], ["Y", 0.2887, 0.2517, 0.552], ["O", 0.1727, 0.1268, 0.6569], ["Y", 0.2927, 0.7042, 0.8407], ["N", 0.9025, 0.8993, 0.9649], ["N", 0.4013, 0.4002, 0.6667], ["O", 0.461, 0.4397, 0.863], ["O", 0.3035, 0.8807, 0.8204], ["Y", 0.0269, 0.4998, 0.8098], ["O", 0.5734, 0.9249, 0.502], ["Y", 0.2579, 0.0103, 0.8734], ["Y", 0.5153, 0.2637, 0.8655], ["Y", 0.002, 0.9884, 0.5715], ["N", 0.1503, 0.3716, 0.6705], ["O", 0.8985, 0.6264, 0.9244], ["Y", 0.0346, 0.9948, 0.6794], ["N", 0.3047, 0.0408, 0.9427], ["Y", 0.223, 0.7641, 0.5806], ["N", 0.7449, 0.7925, 0.6266], ["N", 0.3655, 0.8792, 0.5555], ["N", 0.4659, 0.9583, 0.7518], ["N", 0.9648, 0.4343, 0.8729], ["Y", 0.0313, 0.0311, 0.9327], ["O", 0.5719, 0.7067, 0.5585], ["O", 0.8146, 0.2863, 0.4886], ["O", 0.1595, 0.1044, 0.5634], ["Y", 0.9502, 0.7398, 0.6331], ["O", 0.3928, 0.6131, 0.7978], ["N", 0.1188, 0.1555, 0.9765], ["O", 0.354, 0.6554, 0.6221], ["Y", 0.0472, 0.2573, 0.6272], ["O", 0.8589, 0.843, 0.863], ["Y", 0.9989, 0.2433, 0.5067], ["Y", 0.2558, 0.7943, 0.9398], ["O", 0.8843, 0.4007, 0.7742], ["N", 0.1168, 0.6411, 0.8496], ["Y", 0.7635, 0.2514, 0.5635], ["O", 0.1059, 0.6443, 0.6574], ["O", 0.1565, 0.3646, 0.584], ["Y", 0.4909, 0.571, 0.6712], ["O", 0.0882, 0.9762, 0.8112], ["O", 0.7816, 0.3945, 0.9513], ["Y", 0.5615, 0.5498, 0.818], ["N", 0.4585, 0.2872, 0.9336], ["O", 0.9935, 0.4359, 0.493], ["Y", 0.2587, 0.4738, 0.6261], ["Y", 0.0227, 0.4985, 0.6901], ["Y", 0.5348, 0.3279, 0.7265], ["O", 0.2189, 0.327, 0.4954], ["O", 0.9081, 0.0889, 0.525], ["N", 0.3624, 0.6466, 0.7141], ["O", 0.6346, 0.46, 0.6963], ["O", 0.2449, 0.4458, 0.9419], ["Y", 0.2323, 0.9721, 0.767], ["Y", 0.262, 0.0236, 0.6145], ["O", 0.4407, 0.9258, 0.8868], ["O", 0.6801, 0.6307, 0.8648], ["Y", 0.0089, 0.2536, 0.7572], ["O", 0.4146, 0.5778, 0.5026], ["N", 0.1481, 0.8703, 0.7218], ["Y", 0.7538, 0.5158, 0.7431], ["O", 0.9236, 0.8428, 0.6873], ["Y", 0.6393, 0.0536, 0.7504], ["Y", 0.7535, 0.0041, 0.5019], ["Y", 0.496, 0.2791, 0.6287], ["N", 0.5482, 0.7789, 0.685], ["Y", 0.0349, 0.8211, 0.8458], ["Y", 0.7409, 0.2719, 0.8041], ["Y", 0.5405, 0.7595, 0.8937], ["O", 0.1202, 0.8718, 0.5323], ["O", 0.6856, 0.0791, 0.5588], ["N", 0.6582, 0.6598, 0.768], ["Y", 0.0025, 0.744, 0.5114], ["O", 0.9333, 0.7888, 0.7874], ["N", 0.3714, 0.1456, 0.8424], ["Y", 0.9922, 0.2482, 0.8622], ["Y", 0.7907, 0.4868, 0.8932], ["Y", 0.8095, 0.1815, 0.6809], ["Y", 0.4905, 0.9769, 0.6813], ["Y", 0.5306, 0.5157, 0.5583], ["Y", 0.0138, 0.7356, 0.734], ["O", 0.113, 0.885, 0.6194], ["Y", 0.5115, 0.7856, 0.6166], ["O", 0.9099, 0.1735, 0.807], ["O", 0.6949, 0.2269, 0.7345], ["N", 0.1427, 0.6133, 0.5542], ["O", 0.6499, 0.1022, 0.4605], ["O", 0.6398, 0.1075, 0.9661], ["Y", 0.2744, 0.2544, 0.8014], ["O", 0.1076, 0.3291, 0.8105], ["N", 0.8768, 0.867, 0.4732], ["Y", 0.231, 0.5237, 0.5057], ["N", 0.096, 0.5595, 0.7492], ["O", 0.3484, 0.8966, 0.6496], ["O", 0.3655, 0.6735, 0.9003], ["O", 0.6854, 0.4236, 0.5425], ["N", 0.5796, 0.5929, 0.9559], ["Y", 0.4688, 0.7734, 0.5102], ["O", 0.1335, 0.6645, 0.9677], ["O", 0.9374, 0.3095, 0.5667], ["N", 0.136, 0.6442, 0.4661], ["Y", 0.787, 0.4801, 0.4925], ["O", 0.6186, 0.4072, 0.7827], ["Y", 0.4816, 0.9818, 0.8223], ["Y", 0.8123, 0.7878, 0.9196], ["N", 0.6608, 0.6268, 0.4742], ["O", 0.3506, 0.8674, 0.4654], ["O", 0.9095, 0.818, 0.568], ["N", 0.8513, 0.6066, 0.6936], ["Y", 0.2842, 0.526, 0.7506], ["O", 0.8822, 0.5705, 0.6059], ["O", 0.3932, 0.1499, 0.5965], ["O", 0.5512, 0.9654, 0.6146], ["O", 0.6879, 0.2875, 0.6234], ["Y", 0.4293, 0.4858, 0.9237], ["O", 0.4057, 0.3889, 0.5777], ["Y", 0.0653, 0.5597, 0.9073], ["Y", 0.7624, 0.4713, 0.6453], ["O", 0.562, 0.8108, 0.8305], ["Y", 0.2494, 0.9816, 0.5074], ["O", 0.3601, 0.3469, 0.754], ["N", 0.1311, 0.8835, 0.9018], ["O", 0.8762, 0.609, 0.5253], ["O", 0.6451, 0.8636, 0.9321], ["Y", 0.7572, 0.6874, 0.5727], ["Y", 0.7509, 0.2284, 0.9275], ["Y", 0.4897, 0.756, 0.75], ["N", 0.9416, 0.1064, 0.7238], ["O", 0.3738, 0.1171, 0.5129], ["O", 0.1408, 0.1621, 0.8891], ["O", 0.4646, 0.1764, 0.6868], ["Y", 0.4885, 0.9876, 0.9443], ["O", 0.9051, 0.1493, 0.9109], ["O", 0.7502, 0.9305, 0.7737], ["Y", 0.7374, 0.9792, 0.6201], ["Y", 0.2557, 0.2303, 0.9343], ["Y", 0.7433, 0.7793, 0.8118], ["O", 0.4206, 0.8288, 0.9663], ["O", 0.1112, 0.1055, 0.4695], ["O", 0.6082, 0.1329, 0.8105]]}, "definitions": "The barrier for holes is the channel's valence edge less the insulator's, and that for electrons is the insulator's conduction edge less the channel's. By our own rule, the glass's valence edge passes over one filled level for every 20 anions, which in oxides usually puts it 0.2 to 0.7 eV under the highest, and with nitrogen can put it further. Its conduction edge passes over up to as many empty levels that are spread over fewer than ten atoms.", "notes_on_the_results": {"caveats": ["Half or more of this design's stacks partly crystallised, so its mean barriers aren't those of a wholly amorphous insulator."]}, "run_times": ["r²SCAN and HSE06 on the channel's crystal in our DFT code (8 atoms): 28 s on 16 vCPUs (AMD EPYC).", "melt, quench and vibrations of the glass with PET-MAD, 6 runs (99 atoms): 997 to 1,136 s each on 4 vCPUs (Intel Xeon).", "r²SCAN relaxation of the glass in our DFT code, 6 runs (99 atoms): 90 to 743 s each on 16 vCPUs (AMD EPYC).", "levels of the glass in our DFT code, once with HSE06 and twice with dielectric-dependent PBE0, 6 runs (99 atoms): 201 to 365 s each on 16 vCPUs (AMD EPYC).", "melt and quench of the insulator on the channel with PET-MAD, 10 runs (239 atoms): 872 to 1,467 s each on 16 vCPUs (AMD EPYC).", "r²SCAN relaxation of the stack in our DFT code, 10 runs (239 atoms): 230 to 453 s each on 16 vCPUs (AMD EPYC)."]}